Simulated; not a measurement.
{"formula": "Cs2CoBr2F2", "space_group": "C2/m", "property": "effective masses", "method": {"name": "r²SCAN+U+rVV10 without spin–orbit coupling or phonons, as the bare bands' conductivity masses, averaged over each edge's carriers at 300 K", "program": "The DFT code and BoltzTraP2 26.3.1"}, "notes": ["A carrier's mass is the harmonic mean over directions.", "The distance to the next band is the least at one k-point, among the states within 0.1 eV of the edge.", "A density-of-states mass is that of one band with both spins which would hold as many carriers.", "The moments are held in their order, which a real crystal may have lost at 300 K. Another order, even of nearly the same energy, can halve or double a heavy mass.", "Values are capped at 50 mₑ. A heavier mass is only rough, and the interpolation's noise can make it far too light.", "These masses can depend strongly on the U, and with the same U two codes differed by a quarter in one of our tests. Real carriers in such a crystal may hop as small polarons, which are left out.", "Coordinates of k are in the reciprocal axes of the conventional cell.", "The remaining notes are on the crystal's structure and ground state.", "In our tests on five chlorides and bromides, the gap in r²SCAN with a U was up to 1.5 eV too narrow. We have tested no fluoride, whose gap may be several eV too narrow.", "r²SCAN+U+rVV10 can choose the wrong magnetic order, or give one to a crystal that really has none."], "caution": "Some of these results are doubtful; see the notes after them.", "structure": {"cell": {"a": 13.491, "b": 4.124, "c": 7.806, "beta": 119.9}, "sites": [["Cs", "4i", 0.1826, 0, 0.7145], ["Co", "2a", 0, 0, 0], ["Br", "4i", 0.4606, 0, 0.7399], ["F", "4i", 0.1567, 0, 0.0647]], "relaxed_in": "r²SCAN+U+rVV10 (U = 2.3 eV on Co)", "starting_structure": "a calculated one from the Alexandria database"}, "values": {"electron_mass_mₑ": "over 50", "electron_masses_by_direction_mₑ": {"along b": 31, "at 4° from [10−1]": "over 50", "at 25° from the normal to the ab plane": "over 50"}, "electron_density_of_states_mass_mₑ": 15, "effective_density_of_conduction_states_at_300_K_per_cm3": 1.5e+21, "conduction_bottom_at": "zone-boundary point k = (1, 0, 0)", "distance_to_the_next_conduction_band_of_its_spin_eV": 0.42, "distance_to_the_conduction_bottom_of_the_other_spin_eV": 1.13, "hole_mass_mₑ": 11, "hole_masses_by_direction_mₑ": {"along b": 8.4, "at 11° from c": 8.9, "at 11° from the normal to the bc plane": 22}, "hole_density_of_states_mass_mₑ": 8.6, "effective_density_of_valence_states_at_300_K_per_cm3": 6.3e+20, "valence_top_at": "near k = (0, 0.47, 0)", "distance_to_the_next_valence_band_of_its_spin_eV": 0.43, "distance_to_the_valence_top_of_the_other_spin_eV": 0.21}, "ground_state": {"method": "r²SCAN+U+rVV10", "program": "dft", "energy_above_hull_meV_per_atom": 72, "magnetic_order": "ferromagnetic", "kind_of_order_is_decided_in_this_method": false}, "notes_on_the_results": {"notes": ["Electrons, whose edge lies at the zone-boundary point k = (1, 0, 0): 30.9 mₑ along b, 160 at 4° from [10−1] and 430 at 25° from the normal to the ab plane, with a harmonic mean of 73. Their density-of-states mass, that of one band with both spins which would hold as many carriers as all their valleys do, is 15.1 mₑ. At the edge's own wavevector, the next band of its spin lies 0.64 eV higher. Among the states within 0.1 eV of the edge, that vertical distance falls to about 0.42 eV. The other spin's edge lies about 1.13 eV higher.", "HSE06 puts the conduction bottom near k = (0, 0.47, 0), so the electrons' masses may differ from these.", "The remaining notes are on the crystal's structure and ground state.", "The magnetic order is undecided, since the lowest states are too close to rank with confidence."], "on_the_method": {"known_error": "We have no test on magnets or on bands as narrow as its electrons' and holes', whose masses depend strongly on the functional and the U, and whose real carriers often hop as small polarons."}}, "run_times": {"this_property": ["r²SCAN+U+rVV10 single point with band energies, 5 runs (7 atoms, 240 k-points, spin-polarised): from 14 s (bands at 1 k-point) to 37 s (bands at 320 k-points) on 16 vCPUs (Intel Xeon), summing to 2.0 min.", "BoltzTraP2, band interpolation and Boltzmann transport (7 atoms, 5 bands, 346 irreducible k-points): 6 s on 4 vCPUs (AMD EPYC).", "Together these used 33 vCPU-minutes."]}}